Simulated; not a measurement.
{"formula": "La2HfN2Se2", "space_group": "I4/mmm", "property": "Bader charges", "method": {"name": "r²SCAN, with Bader's analysis of the density", "program": "our DFT code", "known_error": "In our tests on over 100 crystals, our DFT code's and VASP's mean charges of an element differed by 0.01 e in the median, and by about 0.3 e at most, in perchlorates, where our DFT code's match a calculation with all the electrons."}, "notes": ["A Bader charge is not an oxidation state: in a salt it's usually smaller, and in an alloy it also counts how the atoms share the space.", "Our own script averages the atoms' charges, and gives any maximum of the density on a bond between two like atoms of a non-metal or metalloid to those atoms.", "The values leave out spin–orbit coupling.", "The remaining notes are on the crystal's structure and ground state.", "The gap in r²SCAN is typically 20 to 30% too narrow, by our tests.", "With spin–orbit coupling a gap in r²SCAN is usually too narrow, so it needn't be nearer the real one than the gap without."], "structure": {"cell": {"a": 4.275, "c": 15.422}, "sites": [["La", "4e", 0, 0, 0.3867], ["Hf", "2a", 0, 0, 0], ["N", "4c", 0, 0.5, 0], ["Se", "4e", 0, 0, 0.1772]], "relaxed_in": "r²SCAN", "starting_structure": "a calculated one from the Alexandria database"}, "values": {"mean_charges_e": {"La": 1.89, "Hf": 2.31, "N": -1.79, "Se": -1.25}, "mean_basin_volumes_Å3": {"La": 20.0, "Hf": 10.8, "N": 14.1, "Se": 30.9}}, "ground_state": {"method": "r²SCAN", "program": "our DFT code", "energy_above_hull_meV_per_atom": 29, "magnetic_order": "none"}, "run_times": {"this_property": ["Our DFT code, r²SCAN single point with Bader charges (7 atoms, 288 k-points): 11 s on 4 vCPUs (AMD EPYC)."]}}